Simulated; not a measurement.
{"formula": "SrSn3", "space_group": "R-3m", "property": "dilute substitutional solute", "of": {"solute": "Cu"}, "method": {"name": "r²SCAN supercell, relaxed in a fixed cell and corrected for its strain", "program": "dft", "known_error": "In pure non-magnetic metals, plain r²SCAN missed 22 measured heats of solution by 0.13 eV on average and up to 0.5, 32 changes of volume by 0.6 Å³ and up to 3.8, with transition metals' the worst, and 18 bindings with a vacancy by 0.07 eV and up to 0.2, and all three heats at saturation were 0.3 to 0.7 eV too high; no compound was checked."}, "notes": ["One atom of Cu took the place of one of Sn or Sr in a supercell of 48 atoms that repeats every 12.0 Å, and the atoms were relaxed in the fixed cell. Each of four unlike sites was calculated.", "An element's sites are numbered in the order in which the structure lists them.", "The values leave out spin–orbit coupling.", "The remaining notes are on the crystal's structure and ground state.", "r²SCAN puts grey tin, the reference for Sn, about 0.1 eV per atom too far below white tin, the metal (against the real difference in Mehl et al., arXiv:2010.07168). So a metal's formation energy can be about 0.1 eV too high for each Sn atom, as our fit to measured intermetallics also finds, with a wide scatter. That changes its energy above the hull only where elemental Sn is a competing phase."], "values": {"replaces": "Sn", "site": ["Sn", "18h", 0.1556, 0.8444, 0.0464], "heat_of_solution_from_its_element_eV": 0.65, "chemical_potential_of_the_replaced_atom_for_that_heat_from_its_element_eV": 0.0, "heat_of_solution_at_saturation_eV": 0.7, "change_of_volume_Å3_per_solute_atom": -3.3}, "structure": {"cell": {"a": 6.918, "c": 34.377}, "sites": [["Sr", "6c", 0, 0, 0.138], ["Sr", "6c", 0, 0, 0.2969], ["Sn", "18h", 0.1451, 0.8549, 0.4519], ["Sn", "18h", 0.1556, 0.8444, 0.0464]], "relaxed_in": "r²SCAN", "starting_structure": "a calculated one from the Materials Project"}, "ground_state": {"method": "r²SCAN", "program": "dft", "energy_above_hull_meV_per_atom": 63, "magnetic_order": "none"}, "notes_on_the_results": {"notes": ["Its heat of solution on Sn2 is 0.65 eV, counted from fcc Cu (space group Fm-3m). By these energies the host lies above a mixture of other phases, and so can't grow in equilibrium. The conditions that those would set stand in for its growth, with a chemical potential, counted from the element at 0 K, of 0.00 eV for Sn. The heat would be 0.85 eV on Sn1, 1.28 eV on Sr1 and 1.29 eV on Sr2. At saturation the heat on Sn2 is 0.70 eV, with chemical potentials, counted from the elements at 0 K, of −0.05 eV for Cu and 0.00 eV for Sn, in equilibrium with elemental Sn, solid SrSn₂ (structure by analogy) and solid SrCuSn₂ from the Materials Project. That heat depends on how stable solid SrSn₂ really is, for which only a predicted structure was used. The higher the heat at saturation, the less dissolves. The host lies 63 meV per atom above its competing phases of other formulas, and is taken as level with them for the chemical potentials, which is a convention: setting them by the host and some of those phases could move a heat by many times that much.", "With the Cu on Sn2, relaxing moves the nearest atoms: 8 Sn by 0.03 to 0.20 Å inwards; 4 Sr by 0.02 to 0.14 Å outwards. The Cu ends 0.80 Å off the site, and as nearest neighbours has 4 Sn at 2.74 Å and 1 Sr at 3.01 Å. By the cell's stress and the host's bulk modulus, each atom of Cu would shrink the crystal by 3.3 Å³, or 11% of a mean atom's volume. The Cu has next to no moment.", "On Sn1 the Cu would change the volume by −7.0 Å³, ends 0.85 Å off the site, and has 4 Sn at 2.63 Å. On Sr1 it would change the volume by −11.0 Å³, ends 1.62 Å off the site, and has 4 Sn at 2.64 to 2.68 Å and 1 Sr at 3.02 Å. On Sr2 it would change the volume by −17.3 Å³, ends 1.63 Å off the site, and has 5 Sn at 2.61 to 2.88 Å.", "No site between the atoms was calculated. Each cell was relaxed again after the Cu had been pushed 0.3 Å off its place, so that no symmetry could hold it. That gained no more than 0.02 eV. A lower form may still have been missed. Zero-point motion and the entropy of vibrations are left out."]}, "run_times": {"this_property": ["Choice of a supercell: 3 s on 16 vCPUs (AMD EPYC).", "r²SCAN single point (16 atoms, 324 k-points): 1.9 min on 4 vCPUs (Intel Xeon 6975P-C).", "r²SCAN single point, 14 runs: from 20 s (16 atoms, 324 k-points) to 7.5 min (48 atoms, 108 k-points) on 16 vCPUs, summing to 39 min.", "r²SCAN relaxation in a fixed cell, 12 runs (48 atoms, 18 k-points): from 43 s (4 steps) to 3.4 min (13 steps) on 16 vCPUs, summing to 20 min.", "Together these used 16 vCPU-hours.", "Its runs, timed or not, include those on the perfect crystal, but not any shared ones behind its elements' energies and its competing phases."]}}